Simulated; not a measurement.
{"step": "CHC(O)CHCC(C)CC* + O* → CCC(C)CCHC(C)O* + OH*", "face": "Ru(10-11)", "about": "Part of a network of reactions for the thermal atomic layer deposition of Ru on itself. The slab was cut from the crystal at rev-vdW-DF2's lattice (a = 2.711, c = 4.276 Å), and is 6.5 Å thick, with its lowest 50% of atoms held. In rev-vdW-DF2 its surface energy is 10% above that of the lowest face that was tried, (0001). In rev-vdW-DF2's tests of this slab with Cl, CO and an adatom, a finer k-mesh than the energies' moved an energy of adsorption by up to 0.02 eV (1.0%), a wider cell (where the site was the same) by 0.008 eV (0.4%), and more held layers by 0.09 eV (4.8%), where the percentages are of those energies' mean size.", "method": "Plane-wave PAW DFT in our DFT code. rev-vdW-DF2 made the structures and vibrations, from starts that learned potentials proposed, and r²SCAN+rVV10, optB88-vdW and RPBE are single points on those structures. optB88-vdW is close kin to rev-vdW-DF2, so their agreement shows little, and RPBE has no dispersion, so it binds large fragments too weakly. A star marks what is adsorbed. Each fragment is alone in its cell on a clean face, where a film that grows is crowded and rough. Energies are electronic, with no zero-point energy unless they say so. The slab is Ru96, with its lowest 48 atoms held, in a cell of 1.59 nm² by 22.5 Å, with a dipole correction. Its k-mesh is 2×2 shifted for structures and 2×2 shifted for energies, which are extrapolated from a Gaussian smearing of 0.2 eV. Each energy had a search for lower electronic states. rev-vdW-DF2's also tested for a magnet, and the other methods have spin only where it found one. Wavenumbers are with the slab held still, so by the reduced mass the stretch of a bond to one of its atoms is too low, by up to about half where that atom is much the lighter. Reactants and products are each at their lowest found, and apart, from runs that aren't among those timed here. Atoms count as bonded within 1.22 times the sum of their covalent radii plus 0.1 Å, and hollows of different stacking aren't told apart.", "search": "The learned potential PET-MAD began 18 scans and 40 guesses with the bonds half made, and refined the lowest, which it also tried at 24 other places. Another learned potential climbed from 32 copies of the lowest tops. DFT tried 3 of the lowest paths, and a lower one may exist. Moves between sites and conformers are taken to be faster than the step. One calculator jumped between all these structures, which is the likely cause of any warning on its trajectory's energy.", "known_errors": ["Against 15 barriers of small molecules on Ru, Rh, Ir and NiAl, derived from measurements (three are those of functionals that match molecular beams, one of them RPBE), the mean absolute error was 0.41 eV (46% of the mean size) in rev-vdW-DF2, 0.50 (55%) in r²SCAN+rVV10, 0.35 (39%) in optB88-vdW and 0.16 (18%) in RPBE. On average rev-vdW-DF2 put the 7 from the gas 0.56 eV (77%) too low, the 5 splittings on the surface 0.29 eV (31%) too low and the 3 recombinations 0.28 eV (22%) too high. In rev-vdW-DF2, 29 differences between them of over 0.2 eV (0.87 on average) were 58% off, and 86% had the right sign. So rev-vdW-DF2 missed our pass mark (0.2 eV and 25%, with differences under 50% off and 85% right in sign). RPBE met it. Trends between faces are barely tested. No measured case had a halogen, a precursor or a large ligand, or was on Mo or a silicide.", "A random 162 steps were searched again on PET-MAD alone, about three times as hard and from another seed. In rev-vdW-DF2 its top was over 0.1 eV lower (about 14% of a typical barrier) in 24, and that much higher in 11. Only 10 of the lower ones were converged saddles that lead to the products, and those were at most 0.5 eV lower.", "As a test of the program alone, VASP made r²SCAN+rVV10 single points on the same structures for 1099 steps of smaller fragments without spin. Its barriers differed from our DFT code's by a mean 0.004 eV (0.6% of their mean size), and by at most 0.03."], "outcome": "The top is a saddle that was converged on DFT's forces, with a negative curvature along its mode. DFT relaxations from its two sides gave the structures before and after it. Those could stop at 0.05 eV/Å, so either may be a shelf and no true minimum.", "top_above_the_reactants_eV": {"rev-vdW-DF2": 1.71, "r²SCAN+rVV10": 1.79, "optB88-vdW": 1.72, "RPBE": 1.7, "range": "0.09 eV, 5% of their mean size (0.08 eV without RPBE)"}, "reaction_energy_eV": {"rev-vdW-DF2": 0.4, "r²SCAN+rVV10": 0.43, "optB88-vdW": 0.43, "RPBE": 0.13, "range": "0.30 eV, 86% of their mean size (0.03 eV without RPBE)", "signs": "agree"}, "rates": {"about": "By transition-state theory, at kT/h over the highest in free energy of the top and the two sides, with no tunnelling, diffusion or count of equivalent paths. Where two fragments meet, a constant is per site, and is to be multiplied by both coverages. The adsorbate's atoms vibrate harmonically on a rigid slab, with imaginary modes and those under 50 cm⁻¹ raised to that, which understates the entropy of what is loosely bound.", "°C": [200, 300, 400], "forward": {"rev-vdW-DF2_zero_point_change_to_the_top_eV": -0.15, "rev-vdW-DF2_prefactor_over_the_top_at_300_°C_per_s": "1.0e+13", "log10_rate_constant_per_s": {"rev-vdW-DF2": [-3.7, -0.7, 1.4], "r²SCAN+rVV10": [-4.6, -1.5, 0.7], "optB88-vdW": [-3.8, -0.8, 1.3], "RPBE": [-3.6, -0.7, 1.4], "range": [1.0, 0.8, 0.7], "range_without_RPBE": [0.9, 0.8, 0.7]}}, "backward": {"rev-vdW-DF2_zero_point_change_to_the_top_eV": -0.11, "rev-vdW-DF2_prefactor_over_the_top_at_300_°C_per_s": "7.0e+11", "log10_rate_constant_per_s": {"rev-vdW-DF2": [-0.9, 1.3, 2.9], "r²SCAN+rVV10": [-1.5, 0.8, 2.4], "optB88-vdW": [-0.7, 1.5, 3.0], "RPBE": [-3.7, -1.0, 0.9], "range": [3.0, 2.5, 2.1], "range_without_RPBE": [0.8, 0.7, 0.6]}}}, "in_rev-vdW-DF2": {"apart": {"CHC(O)CHCC(C)CC*": "C to 4 Ru (×2); C to 2 Ru (×3); C to 1 Ru (×3); O to 2 Ru", "O*": "O to 3 Ru", "CCC(C)CCHC(C)O*": "C to 3 Ru (×2); C to 2 Ru (×2); C to 1 Ru (×2); C to 4 Ru", "OH*": "O to 3 Ru"}, "along_the_path": {"before": {"eV_against_the_top_on_the_structures_mesh": -0.98, "parting_C9–H10_Å": 1.1, "forming_H10–O12_Å": 2.77, "bonded": "C to 4 Ru; C to 2 Ru (×3); C to 1 Ru (×3); C to 3 Ru; O to 2 Ru (×2)"}, "top": {"eV_against_the_top_on_the_structures_mesh": 0.0, "parting_C9–H10_Å": 1.38, "forming_H10–O12_Å": 1.29, "bonded": "C to 4 Ru; C to 2 Ru (×3); C to 1 Ru (×3); C to 3 Ru; O to 2 Ru (×2)"}, "after": {"eV_against_the_top_on_the_structures_mesh": -1.12, "parting_C9–H10_Å": 3.29, "forming_H10–O12_Å": 0.98, "bonded": "C to 4 Ru (×2); C to 2 Ru (×2); C to 1 Ru (×3); C to 3 Ru; O to 2 Ru"}}, "at_the_top": {"bonds_to_the_slab_Å": {"C1–Ru(s)": [2.03, 2.03, 2.48, 2.48], "C2–Ru(s)": [2.06, 2.25], "C3–Ru(s)": [2.13], "C4–Ru(s)": [1.96, 2.02, 2.47], "C5–Ru(s)": [2.1, 2.25], "C6–Ru(s)": [2.26], "C8–Ru(s)": [2.23], "C9–Ru(s)": [1.99, 2.05], "O11–Ru(s)": [2.12, 2.21], "O12–Ru(s)": [1.99, 2.01]}, "own_bonds_Å": {"C1–C2": 1.38, "C2–C3": 1.46, "C3–C4": 1.46, "C3–C5": 1.46, "C5–C6": 1.43, "C6–C8": 1.47, "C8–C9": 1.45, "C9–H10": 1.38, "C8–O11": 1.35}, "bader_charge_e": -2.82, "bader_charges_e": {"C1": -0.4, "C2": -0.28, "C3": -0.02, "C4": -0.44, "C5": -0.22, "C6": -0.08, "C8": 0.52, "C9": -0.5, "O11": -0.99, "O12": -0.9}, "work_function_eV": {"clean": 5.2, "with_it": 5.13}, "d_band_centre_of_the_bonded_atoms_when_clean_eV": -1.38, "largest_move_of_a_slab_atom_Å": 0.24, "wavenumbers_cm-1": "1628i 148 171 236 289 307 308 330 360 370 384 432 436 449 485 509 520 529 577 605 613 636 693 790 873 900 1028 1053 1090 1149 1200 1246 1283 1349 1367 3044", "structure_Å": "C1 0.00 0.00 1.05; C2 0.75 1.05 1.53; C3 2.17 1.36 1.73; C4 2.44 2.62 1.06; C5 3.19 0.32 1.66; C6 3.20 -0.99 2.23; H7 2.54 -1.36 3.03; C8 4.43 -1.69 1.82; C9 5.62 -1.00 1.36; H10 6.45 0.05 1.67; O11 4.26 -3.02 1.64; O12 7.26 1.02 1.40; Ru(s) 2.04 0.57 -0.25; Ru(s) 0.32 -1.57 -0.20; Ru(s) -1.77 0.08 0.05; Ru(s) -0.05 2.29 0.11; Ru(s) 3.87 2.71 -0.27; Ru(s) 1.82 4.30 0.12; Ru(s) 4.59 0.25 0.10; Ru(s) 2.89 -1.99 0.23; Ru(s) 6.67 -1.57 -0.23; Ru(s) 4.97 -3.67 -0.25; Ru(s) 8.39 0.54 -0.16; Ru(s) 6.40 2.29 0.09"}}, "notes": ["Whatever has over nine atoms other than H is in a wider cell than the rest. Each energy is taken against its own cell's clean slab."], "run_times": ["a search for a fragment's poses with the learned potential PET-MAD (107 atoms): 1,224 s on 16 vCPUs (Intel Xeon).", "a search for a step's saddles with the learned potential PET-MAD (108 atoms): 1,602 s on 16 vCPUs (AMD EPYC).", "rev-vdW-DF2 search for a saddle and its ends in our DFT code, with the learned potential PET-MAD choosing the steps (108 atoms): 1,336 s on 16 vCPUs (AMD EPYC).", "rev-vdW-DF2 relaxation of a slab in our DFT code (96 atoms): 107 s on 16 vCPUs (Intel Xeon).", "rev-vdW-DF2 single point on a slab in our DFT code, with a search for lower electronic states, 3 runs (96 to 108 atoms): 80 to 923 s each on 16 vCPUs (Intel Xeon).", "r²SCAN+rVV10 single point on a slab in our DFT code, with a search for lower electronic states, 2 runs (96 to 108 atoms): 341 to 357 s each on 16 vCPUs (Intel Xeon).", "optB88-vdW single point on a slab in our DFT code, with a search for lower electronic states, 2 runs (96 to 108 atoms): 49 to 145 s each on 16 vCPUs (AMD EPYC, Intel Xeon).", "RPBE single point on a slab in our DFT code, with a search for lower electronic states, 2 runs (96 to 108 atoms): 49 to 56 s each on 16 vCPUs (AMD EPYC).", "searches for saddles and their ends with a learned potential, and not DFT (108 atoms): 18 s on one shared H100.", "rev-vdW-DF2 force constants of an adsorbate by finite differences in our DFT code, 2 runs (108 atoms): 1,224 to 3,975 s each on 16 vCPUs (AMD EPYC, Intel Xeon)."]}